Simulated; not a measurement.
{"formula": "Ba2ZnBiSb", "space_group": "Cmc2_1", "property": "Seebeck coefficient against doping and temperature", "of": {"carriers": "electrons"}, "method": {"name": "Boltzmann equation at a constant relaxation time, on r²SCAN's bands with spin–orbit coupling and without rVV10", "program": "The DFT code and BoltzTraP2 26.3.1", "known_error": "In our tests on six undoped semimetals at 300 K, it had the wrong sign in four, and missed the measured coefficients by 9 to 177 μV/K. In later tests with the DFT code on ScAs and WSi₂, whose bands overlap by over 1 eV, it had the right signs, and missed their small coefficients by up to 7 μV/K. In our tests on 18 doped crystals with gaps under 1 eV in r²SCAN, it missed 76 measured coefficients by 24 μV/K in the median, and nine in ten by under 100. Our checks add no k-points between the lines that a note describes, so a value can occasionally be off by several times what they show, above all where many bands cross near an edge, as in a supercell."}, "notes": ["The undoped values hang on the gap, and the coefficient above all on the assumption that electrons and holes have the same relaxation time.", "Each mass is that of one parabolic band with as many electrons and the same conductivity or Seebeck coefficient. Those are of the electrons alone, and count the undoped crystal's own among them.", "The values without an axis are for grains of all orientations side by side.", "While one sign of carrier conducts, the coefficient depends on how the relaxation time changes with energy, and not on its length. The second set of values has scattering in proportion to the density of states, which in doped crystals missed measurements by more, nearly always falling short, and sometimes had the wrong sign.", "Doping only moves the Fermi level in the static crystal's bands, which is crude at 10²¹ per cm³. Phonon drag and polarons are left out, and whether the crystal can be so doped or so heated isn't calculated.", "The remaining notes are on the crystal's structure and ground state.", "The ground state's two gaps alone don't show whether spin–orbit coupling has inverted the bands.", "Without spin–orbit coupling, the gap in r²SCAN+rVV10 of a compound of Pb, Bi or Po can be far wider than the real one, as it is in PbTe and Bi₂Te₃.", "With spin–orbit coupling a gap in r²SCAN+rVV10 is usually too narrow, unless the bands are inverted, so it needn't be nearer the real one than the gap without."], "caution": "Some of these results are doubtful; see the notes after them.", "structure": {"cell": {"a": 4.851, "b": 18.226, "c": 8.313}, "sites": [["Ba", "4a", 0, 0.0302, 0], ["Ba", "4a", 0, 0.2066, 0.307], ["Zn", "4a", 0, 0.4148, 0.1421], ["Bi", "4a", 0, 0.1629, 0.7134], ["Sb", "4a", 0, 0.4379, 0.7938]], "relaxed_in": "r²SCAN+rVV10", "starting_structure": "a calculated one from the Open Quantum Materials Database"}, "values": {"net_doping_per_cm3": [1e+18, 1e+19, 1e+20, 1e+21], "seebeck_coefficient_microvolt_per_K": {"300 K": [-208, -92, -68, null], "600 K": [-90, -182, -125, null], "900 K": [-36, -127, -169, null]}, "seebeck_coefficient_with_scattering_by_density_of_states_microvolt_per_K": {"300 K": [-140, -14, 25, null], "600 K": [-123, -67, 18, null], "900 K": [-77, -77, -11, null]}, "seebeck_coefficient_by_axis_microvolt_per_K": {"a": {"300 K": [-198, -103, -108, null], "600 K": [-6, -226, -177, null], "900 K": [-25, -144, -217, null]}, "b": {"300 K": [-210, -84, -13, null], "600 K": [-113, -147, -52, null], "900 K": [-20, -86, -93, null]}, "c": {"300 K": [-213, -95, -57, null], "600 K": [-166, -182, -100, null], "900 K": [-73, -143, -138, null]}}, "conductivity_over_relaxation_time_1e18_per_ohm_m_s": {"300 K": [0.2, 1.3, 6.4, null], "600 K": [0.44, 1.1, 6.0, null], "900 K": [1.2, 1.4, 5.5, null]}, "conductivity_over_relaxation_time_by_axis_1e18_per_ohm_m_s": {"a": {"300 K": [0.14, 0.92, 8.3, null], "600 K": [0.46, 0.96, 8.4, null], "900 K": [1.6, 1.8, 8.5, null]}, "b": {"300 K": [0.26, 1.7, 4.8, null], "600 K": [0.48, 1.2, 4.1, null], "900 K": [1.1, 1.3, 3.5, null]}, "c": {"300 K": [0.2, 1.4, 6.2, null], "600 K": [0.37, 1.1, 5.4, null], "900 K": [0.97, 1.2, 4.6, null]}}, "undoped_seebeck_coefficient_microvolt_per_K": {"300 K": -84, "600 K": -39, "900 K": -24}, "undoped_seebeck_coefficient_with_scattering_by_density_of_states_microvolt_per_K": {"300 K": -230, "600 K": -122, "900 K": -76}, "undoped_seebeck_coefficient_by_axis_microvolt_per_K": {"a": {"300 K": 117, "600 K": 61, "900 K": -10}, "b": {"300 K": null, "600 K": null, "900 K": -11}, "c": {"300 K": -245, "600 K": -132, "900 K": -62}}, "undoped_conductivity_over_relaxation_time_1e18_per_ohm_m_s": {"300 K": 0.042, "600 K": 0.41, "900 K": 1.2}, "undoped_conductivity_over_relaxation_time_by_axis_1e18_per_ohm_m_s": {"a": {"300 K": 0.044, "600 K": 0.47, "900 K": 1.6}, "b": {"300 K": null, "600 K": 0.44, "900 K": 1.1}, "c": {"300 K": 0.033, "600 K": 0.33, "900 K": 0.96}}, "undoped_carriers_of_each_sign_per_cm3": {"300 K": 1.4e+17, "600 K": 2.1e+18, "900 K": 9.3e+18}, "fermi_level_above_the_conduction_band_bottom_eV": {"300 K": [0.01, 0.11, 0.27, null], "600 K": [-0.02, 0.06, 0.24, null], "900 K": [-0.02, 0.02, 0.2, null]}, "conductivity_mass_in_electron_masses": {"300 K": [0.14, 0.21, 0.44, null], "600 K": [0.24, 0.28, 0.47, null], "900 K": [0.37, 0.39, 0.52, null]}, "seebeck_mass_in_electron_masses": {"300 K": [0.11, 0.15, 0.5, null], "600 K": [0.19, 0.23, 0.51, null], "900 K": [0.34, 0.36, 0.55, null]}, "highest_power_factor_over_relaxation_time_1e10_W_per_m_K2_s": {"300 K": 4.0, "600 K": 12, "900 K": 20}, "doping_at_that_power_factor_per_cm3": {"300 K": 4e+20, "600 K": 3e+20, "900 K": 3e+20}, "seebeck_coefficient_at_that_power_factor_microvolt_per_K": {"300 K": -48, "600 K": -90, "900 K": -120}, "with_a_coefficient_of_at_least_100_microvolt_per_K": {"highest_power_factor_over_relaxation_time_1e10_W_per_m_K2_s": {"300 K": 1.1, "600 K": 12}, "doping_at_that_power_factor_per_cm3": {"300 K": 8e+18, "600 K": 2e+20}, "seebeck_coefficient_at_that_power_factor_microvolt_per_K": {"300 K": -101, "600 K": -101}}, "gap_of_these_bands_eV": 0.14}, "ground_state": {"method": "r²SCAN+rVV10", "program": "dft", "energy_above_hull_meV_per_atom": 60, "magnetic_order": "none"}, "notes_on_the_results": {"notes": ["The undoped crystal's own electrons and holes change the coefficient by 10 μV/K or more up to 10¹⁹ per cm³ at 600 K and up to 10¹⁹ at 900 K, and the second set's often at heavier doping and lower temperature too. Those values hang on the gap, and on giving electrons and holes the same relaxation time. r²SCAN usually makes a gap too narrow. HSE06 gives these bands a gap of 0.25 eV.", "The bands have a gap of 0.14 eV, against a gap of 0.39 eV without spin–orbit coupling. A narrow gap or an overlap can change much with the method, and these results with it.", "Within 0.3 eV of their bottom, the conduction bands have minima at Γ (one valley) and at the zone-boundary point k = (0, 1, 0) (one valley, 0.22 eV higher). Here k is in the reciprocal axes of the conventional cell. Valleys with a barrier of under 15 meV between them count as one. Where two bands cross, the interpolation can make the crossing look like a valley.", "The sums count the calculated bands' states within 1.2 eV of the band edges, with BoltzTraP2's limit on the Fermi function's argument (fd._FD_XMAX) set to 60. For the second set, our script finds the mean squared velocity at each energy in bins of 0.005 meV, on up to eight randomly shifted k-meshes.", "BoltzTraP2 interpolated the bands from 296 k-points that symmetry leaves distinct, and misses further points near the edges by about 1 meV. The crystal's lattice planes lie up to 9.1 Å apart, so each k-point near a band edge was put on a line of 16 across the zone, at right angles to those planes. As a check, the sums were repeated with lines of half as many, and with a Fourier series that is smoother from one line to the next, and on a coarser mesh of the interpolated bands, each time with other random shifts. That changes the given tables of Seebeck coefficients and conductivities by 4% or less, with a coefficient's size taken as at least 86 μV/K and at most 500. Any that it changes by over 5%, or doesn't give, is null, as is an axis's coefficient wherever its conductivity is. So is any mass or power factor that rests on one, or itself changes by over 10%, or whose best doping isn't settled.", "A Seebeck coefficient is also null where the Fermi level would lie over 0.5 eV beyond the gap, which wasn't calculated.", "The highest power factor is sought among the dopings of 10¹⁷ to 10²¹ per cm³ that give the coefficient the carriers' own sign, and leave the Fermi level within 0.5 eV of the gap. At 300 and 600 K its coefficient is under 100 μV/K in size, so the carriers' own conduction of heat would leave a poor thermoelectric."]}, "run_times": {"this_property": ["r²SCAN single point, 2 runs (10 atoms): 11 s (24 k-points) and 24 s (144 k-points) on 4 vCPUs (AMD EPYC).", "r²SCAN single point with band energies (10 atoms, 60 k-points, bands at 102 k-points): 23 s on 16 vCPUs (AMD EPYC).", "r²SCAN single point with band energies (10 atoms, 60 k-points, bands at 11 k-points): 22 s on 4 vCPUs (AMD EPYC).", "r²SCAN+SOC single point with band energies, 4 runs (10 atoms, 48 k-points): from 16 s (bands at 13 k-points) to 79 s (bands at 46 k-points) on 16 vCPUs, summing to 2.9 min.", "r²SCAN+SOC single point with band energies (10 atoms, 48 k-points, bands at 224 k-points): 9.5 min on 16 vCPUs (Intel Xeon).", "BoltzTraP2, band interpolation and Boltzmann transport, 4 runs (10 atoms, 16 bands): from 19 s to 49 s (both of those: 296 irreducible k-points) on 4 vCPUs (AMD EPYC), summing to 2.1 min.", "BoltzTraP2, band interpolation and search for valleys (10 atoms, 16 bands, 78 irreducible k-points): 7 s on 4 vCPUs (AMD EPYC).", "Together these used 3.6 vCPU-hours."]}}